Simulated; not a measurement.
{"formula": "BaCuAgSb2", "space_group": "P4/nmm", "property": "surface energy and work function", "of": {"face": "(1 0 0)", "termination": "BaCuAgSb2, with BaCuAgSb2 at 2.38 Å beneath it as cut"}, "method": {"name": "r²SCAN+rVV10 on a slab", "program": "dft", "known_error": "In our r²SCAN tests, work functions were 0.2 eV too low on average and up to 0.7 (37 faces of 16 crystals), and five elements' mean surface energies within 21% of measurement; compounds' are untested."}, "notes": ["The surface stress is rough: in our test on one face of a metal, it went from 0.8 to 1.9 N/m with the mesh and the thickness.", "The cut breaks 11.5 Ba–Sb (3.56 to 3.63 Å), 7.7 Ba–Cu (3.66 Å), 3.8 Ag–Ag (3.36 Å), 3.8 Ag–Sb (2.85 Å), 3.8 Ba–Ag (3.62 Å) and 3.8 Cu–Sb (2.71 Å) bonds per nm², for the two new faces together.", "The slab is bare and stoichiometric. A learned potential (PET-OMat) chose its cut and starting positions, from which r²SCAN+rVV10 relaxed it. A reconstruction may have been missed, and no other thickness was tried.", "The values leave out spin–orbit coupling."], "structure": {"origin_choice": 2, "cell": {"a": 4.756, "c": 10.965}, "sites": [["Ba", "2c", 0.25, 0.25, 0.2494], ["Cu", "2c", 0.25, 0.25, 0.6181], ["Ag", "2a", 0.75, 0.25, 0], ["Sb", "2b", 0.75, 0.25, 0.5], ["Sb", "2c", 0.25, 0.25, 0.8561]], "relaxed_in": "r²SCAN+rVV10", "starting_structure": "a calculated one from the Open Quantum Materials Database", "slab": {"atoms": 30, "thickness_A": 14.3, "surface_cell": {"a": 4.76, "b": 10.97, "gamma": 90.0}}}, "values": {"surface_energy_J_per_m2": 0.82, "work_function_eV": 4.0, "tensile_surface_stress_averaged_over_directions_N_per_m": 1.4, "outer_atoms_move_out_from_slab_middle_A": {"Ba": -0.03, "Cu": -0.16, "Ag": -0.3, "Sb": 0.14}}, "ground_state": {"method": "r²SCAN+rVV10", "program": "dft", "energy_above_hull_meV_per_atom": 0, "magnetic_order": "none"}, "run_times": {"this_property": ["The learned potential PET-OMat, first guess at the structure, which DFT may not use (10 atoms): 12 s on 4 vCPUs (Intel Xeon).", "The learned potential PET-OMat, screening and relaxations of candidate slabs, 3 runs (at most 112 atoms): from 23 s (1 face) to 4.1 min (13 faces) on 16 vCPUs (AMD EPYC), summing to 4.9 min.", "r²SCAN+rVV10 relaxation in a fixed cell, 4 runs (cell with vacuum, 5 steps): from 19 s (10 atoms, 64 k-points) to 2.1 min (40 atoms, 18 k-points) on 16 vCPUs, summing to 3.7 min.", "r²SCAN+rVV10 single point, 7 runs: from 13 s (10 atoms, 864 k-points) to 56 s (40 atoms, 45 k-points, cell with vacuum) on 16 vCPUs, summing to 4.7 min.", "r²SCAN+rVV10 single point (10 atoms, 144 k-points, cell with vacuum): 34 s on 4 vCPUs (AMD EPYC).", "Together these used 3.6 vCPU-hours.", "These runs were for 4 cuts of its faces together."]}}